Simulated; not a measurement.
{"step": "NbCl5* + H* → NbCl4* + HCl*", "face": "NbSi₂(10-12)", "about": "Part of a network of reactions for the thermal atomic layer deposition of NbSi2 on itself. The slab was cut from the crystal at rev-vdW-DF2's lattice (a = 4.810, c = 6.607 Å), and is 7.6 Å thick, with its lowest 52% of atoms held and Si outermost. In rev-vdW-DF2 it had the lowest surface energy, by only 1 to 3%, of 24 endings of 6 low-index faces that aren't polar, each in its smallest cell, at chemical potentials midway between those of the film's equilibria with its two neighbouring solids. In rev-vdW-DF2's tests of this slab with Cl, CO and an adatom, a finer k-mesh than the energies' moved an energy of adsorption by up to 0.006 eV (0.5%), a wider cell (where the site was the same) by 0.01 eV (1.0%), and more held layers by 0.03 eV (2.5%), where the percentages are of those energies' mean size.", "method": "Plane-wave PAW DFT in our DFT code. rev-vdW-DF2 made the structures and vibrations, from starts that learned potentials proposed, and r²SCAN+rVV10, optB88-vdW and RPBE are single points on those structures. optB88-vdW is close kin to rev-vdW-DF2, so their agreement shows little, and RPBE has no dispersion, so it binds large fragments too weakly. A star marks what is adsorbed. Each fragment is alone in its cell on a clean face, where a film that grows is crowded and rough. Energies are electronic, with no zero-point energy unless they say so. The slab is Nb27Si60, with its lowest 45 atoms held, in a cell of 1.53 nm² by 25 Å, with a dipole correction. Its k-mesh is 2×2 shifted for structures and 3×3 shifted for energies, which are extrapolated from a Gaussian smearing of 0.2 eV. Each energy had a search for lower electronic states. rev-vdW-DF2's also tested for a magnet, and the other methods have spin only where it found one. Wavenumbers are with the slab held still, so by the reduced mass the stretch of a bond to one of its atoms is too low, by up to about half where that atom is much the lighter. Reactants and products are each at their lowest found, and apart, from runs that aren't among those timed here. For a metal complex that any cycle doses, a whole silane, H2, O2, O3 and N2O, that is only among the forms in which it lands from the gas. Atoms count as bonded within 1.22 times the sum of their covalent radii plus 0.1 Å, and hollows of different stacking aren't told apart.", "search": "The learned potential PET-MAD began 18 scans and 40 guesses with the bonds half made, and refined the lowest, which it also tried at 24 other places. Another learned potential climbed from 32 copies of the lowest tops. DFT tried 2 of the lowest paths, and a lower one may exist. Moves between sites and conformers are taken to be faster than the step. One calculator jumped between all these structures, which is the likely cause of any warning on its trajectory's energy.", "known_errors": ["Against 15 barriers of small molecules on Ru, Rh, Ir and NiAl, derived from measurements (three are those of functionals that match molecular beams, one of them RPBE), the mean absolute error was 0.41 eV (46% of the mean size) in rev-vdW-DF2, 0.50 (55%) in r²SCAN+rVV10, 0.35 (39%) in optB88-vdW and 0.16 (18%) in RPBE. On average rev-vdW-DF2 put the 7 from the gas 0.56 eV (77%) too low, the 5 splittings on the surface 0.29 eV (31%) too low and the 3 recombinations 0.28 eV (22%) too high. In rev-vdW-DF2, 29 differences between them of over 0.2 eV (0.87 on average) were 58% off, and 86% had the right sign. So rev-vdW-DF2 missed our pass mark (0.2 eV and 25%, with differences under 50% off and 85% right in sign). RPBE met it. Trends between faces are barely tested. No measured case had a halogen, a precursor or a large ligand, or was on Mo or a silicide.", "In all 26 whole reactions that were checked against tabulated enthalpies (of metal halides, carbonyls and RuO₄), all four methods put the way from the gaseous precursor to the film too far uphill, by a mean 1.6 to 1.9 eV a molecule (47% to 57% of the mean size). Their spread doesn't show this error, and how it's shared among the steps is unknown.", "A random 162 steps were searched again on PET-MAD alone, about three times as hard and from another seed. In rev-vdW-DF2 its top was over 0.1 eV lower (about 14% of a typical barrier) in 24, and that much higher in 11. Only 10 of the lower ones were converged saddles that lead to the products, and those were at most 0.5 eV lower.", "As a test of the program alone, VASP made r²SCAN+rVV10 single points on the same structures for 1099 steps of smaller fragments without spin. Its barriers differed from our DFT code's by a mean 0.004 eV (0.6% of their mean size), and by at most 0.03."], "outcome": "The top is a saddle that was converged on DFT's forces, with a negative curvature along its mode. DFT relaxations from its two sides gave the structures before and after it. Those could stop at 0.05 eV/Å, so either may be a shelf and no true minimum.", "top_above_the_reactants_eV": {"rev-vdW-DF2": 2.09, "r²SCAN+rVV10": 2.29, "optB88-vdW": 2.07, "RPBE": 2.25, "range": "0.22 eV, 10% of their mean size (0.22 eV without RPBE)"}, "reaction_energy_eV": {"rev-vdW-DF2": 1.01, "r²SCAN+rVV10": 1.12, "optB88-vdW": 1.02, "RPBE": 0.69, "range": "0.43 eV, 45% of their mean size (0.11 eV without RPBE)", "signs": "agree"}, "rates": {"about": "By transition-state theory, at kT/h over the highest in free energy of the top and the two sides, with no tunnelling, diffusion or count of equivalent paths. Where two fragments meet, a constant is per site, and is to be multiplied by both coverages. The adsorbate's atoms vibrate harmonically on a rigid slab, with imaginary modes and those under 50 cm⁻¹ raised to that, which understates the entropy of what is loosely bound.", "°C": [200, 300, 400], "forward": {"rev-vdW-DF2_zero_point_change_to_the_top_eV": -0.1, "rev-vdW-DF2_prefactor_over_the_top_at_300_°C_per_s": "2.2e+13", "log10_rate_constant_per_s": {"rev-vdW-DF2": [-7.9, -4.1, -1.5], "r²SCAN+rVV10": [-10.0, -5.9, -2.9], "optB88-vdW": [-7.7, -3.9, -1.3], "RPBE": [-9.7, -5.6, -2.7], "range": [2.3, 2.0, 1.6], "range_without_RPBE": [2.3, 2.0, 1.6]}}, "backward": {"rev-vdW-DF2_zero_point_change_to_the_top_eV": -0.07, "rev-vdW-DF2_prefactor_over_the_top_at_300_°C_per_s": "1.8e+11", "log10_rate_constant_per_s": {"rev-vdW-DF2": [0.5, 2.3, 3.7], "r²SCAN+rVV10": [-0.4, 1.6, 3.0], "optB88-vdW": [0.8, 2.6, 3.9], "RPBE": [-4.7, -1.9, 0.0], "range": [5.5, 4.5, 3.9], "range_without_RPBE": [1.2, 1.0, 0.9]}}}, "in_rev-vdW-DF2": {"apart": {"NbCl5*": "Nb to 2 Nb and 5 Si; Cl to 1 Si (×2); Cl to 1 Nb (×2)", "H*": "H to 1 Nb and 1 Si", "NbCl4*": "Nb to 2 Nb and 5 Si; Cl to 1 Si (×2); Cl to 1 Nb (×2)", "HCl*": "no bond to the slab"}, "along_the_path": {"before": {"eV_against_the_top_on_the_structures_mesh": -1.2, "parting_Nb1–Cl6_Å": 2.64, "forming_Cl6–H7_Å": 3.35, "bonded": "Nb to 3 Nb and 2 Si; Cl to 1 Nb (×3); Cl to 1 Si; H to 2 Nb"}, "top": {"eV_against_the_top_on_the_structures_mesh": 0.0, "parting_Nb1–Cl6_Å": 2.8, "forming_Cl6–H7_Å": 1.57, "bonded": "Nb to 3 Nb and 2 Si; Cl to 1 Nb (×3); H to 1 Si"}, "after": {"eV_against_the_top_on_the_structures_mesh": -0.74, "parting_Nb1–Cl6_Å": 4.73, "forming_Cl6–H7_Å": 1.31, "bonded": "Nb to 3 Nb and 3 Si; Cl to 1 Nb (×3)"}}, "at_the_top": {"bonds_to_the_slab_Å": {"Nb1–Si(s)": [2.58, 2.6], "Nb1–Nb(s)": [3.44, 3.48, 3.5], "Cl2–Nb(s)": [2.59], "Cl3–Nb(s)": [2.53], "Cl4–Nb(s)": [2.6], "H7–Si(s)": [1.9]}, "own_bonds_Å": {"Nb1–Cl2": 2.56, "Nb1–Cl3": 2.52, "Nb1–Cl4": 2.52, "Nb1–Cl5": 2.35, "Nb1–Cl6": 2.8, "Cl6–H7": 1.57}, "bader_charge_e": -0.95, "bader_charges_e": {"Nb1": 1.63, "Cl2": -0.58, "Cl3": -0.56, "Cl4": -0.58, "Cl5": -0.5, "Cl6": -0.4, "H7": 0.06}, "work_function_eV": {"clean": 4.98, "with_it": 5.55}, "d_band_centre_of_the_bonded_atoms_when_clean_eV": 0.62, "largest_move_of_a_slab_atom_Å": 0.24, "wavenumbers_cm-1": "899i 56 68 78 94 114 127 137 145 163 175 199 210 214 236 242 250 269 351 551 869", "structure_Å": "Nb1 0.00 0.00 1.44; Cl2 -2.13 -1.41 1.54; Cl3 2.42 -0.54 1.88; Cl4 1.07 2.28 1.52; Cl5 -0.09 -0.16 3.79; Cl6 -2.05 1.79 2.11; H7 -1.95 2.33 0.64; Nb(s) -1.97 -1.44 -1.05; Nb(s) 1.27 2.09 -1.06; Nb(s) 2.64 -0.74 -0.63; Si(s) -1.15 1.12 -0.60; Si(s) 0.37 -2.15 0.05"}}, "run_times": ["a search for a fragment's poses with the learned potential PET-MAD (93 atoms): 1,149 s on 16 vCPUs (AMD EPYC).", "a search for a step's saddles with the learned potential PET-MAD (94 atoms): 2,850 s on 16 vCPUs (AMD EPYC).", "rev-vdW-DF2 search for a saddle and its ends in our DFT code, with the learned potential PET-MAD choosing the steps (94 atoms): 1,312 s on 16 vCPUs (AMD EPYC).", "rev-vdW-DF2 relaxation of a slab in our DFT code (87 atoms): 33 s on 16 vCPUs (AMD EPYC).", "rev-vdW-DF2 single point on a slab in our DFT code, with a search for lower electronic states, 3 runs (87 to 94 atoms): 16 to 366 s each on 16 vCPUs (AMD EPYC).", "r²SCAN+rVV10 single point on a slab in our DFT code, with a search for lower electronic states, 2 runs (87 to 94 atoms): 89 to 194 s each on 16 vCPUs (AMD EPYC).", "optB88-vdW single point on a slab in our DFT code, with a search for lower electronic states, 2 runs (87 to 94 atoms): 48 to 73 s each on 16 vCPUs (AMD EPYC).", "RPBE single point on a slab in our DFT code, with a search for lower electronic states, 2 runs (87 to 94 atoms): 24 to 59 s each on 16 vCPUs (AMD EPYC).", "searches for saddles and their ends with a learned potential, and not DFT (94 atoms): 9 s on one shared H100.", "rev-vdW-DF2 force constants of an adsorbate by finite differences in our DFT code, 2 runs (94 atoms): 343 to 419 s each on 16 vCPUs (AMD EPYC)."]}